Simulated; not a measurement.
{"formula": "Sc5SnTe5", "space_group": "C2/m", "property": "relaxed structure and formation energy", "method": {"name": "r²SCAN+rVV10", "program": "dft", "known_error": "On compounds with a large volume per atom in our tests, it missed measured formation enthalpies by 0.06 eV per atom and volumes by 1.7% on average. Its competing phases and elements may have used any of our builds. Put on one zero, their energies agreed within 0.13 meV per atom in nine of ten, but about one magnetic run in fifty ended in another state."}, "notes": ["A learned potential took the relaxation's first steps, and DFT finished it. No distortion of lower symmetry was looked for, except any that an order of spins or orbitals brings, so the crystal may be unstable against one.", "The values with spin–orbit coupling rest on a further run, with no atom moved. All the others leave it out.", "The hull is built from a list of measured and predicted phases of these elements, in the same method. Most of those were relaxed by a learned potential and then loosely by DFT, which in a few left the potential's cell as it was.", "In our tests the cohesive energies of 22 transition metals missed by 0.4 eV per atom on average, and a compound carries its elements' errors in proportion.", "The states at the Fermi level are averaged over about 0.1 eV.", "A label such as Sc1 counts that element's sites, in the structure's order.", "The formation energy is relative to hcp Sc (ferromagnetic in r²SCAN+rVV10, unlike the real metal; the moments lower that metal by about 40 meV per Sc atom), grey Sn and trigonal Te.", "Our list of phases has no other structure of this formula, so none was compared."], "values": {"formation_energy_eV_per_atom": -1.3, "energy_above_hull_meV_per_atom": 19, "cohesive_energy_eV_per_atom": 4.67, "band_gap_eV": 0.0, "states_at_fermi_level_per_eV_per_atom": 0.26, "unenhanced_sommerfeld_coefficient_mJ_per_K2_per_mol_of_atoms": 0.62, "density_g_per_cm3": 5.46, "volume_Å3_per_atom": 27.13, "magnetic_order": "none", "formation_energy_with_spin_orbit_eV_per_atom": -1.293, "band_gap_with_spin_orbit_eV": 0.0, "states_at_fermi_level_with_spin_orbit_per_eV_per_atom": 0.27, "dimensions_of_bonding": 3, "is_polar": false, "nearest_neighbours_Å": {"Sc–Sn": 2.87, "Sc–Te": 2.88}, "neighbours": {"Sc1": "2 Sn at 2.93 Å and 4 Te at 2.93 Å", "Sc2 and Sc3": "1 Sn at 2.87 Å and 5 Te at 2.88 to 2.97 Å", "Sn": "6 Sc (4 at 2.87 and 2 at 2.93 Å) [octahedron]", "Te1": "4 Sc at 2.88 Å", "Te2 and Te3": "5 Sc at 2.93 to 2.97 Å"}, "lowest_mixture_of_other_formulas": [{"formula": "Sc5Te6", "space_group": "P-3m1", "share_of_atoms": 0.5, "formation_energy_eV_per_atom": -1.443, "structure_is_by_analogy": true}, {"formula": "Sc3Te4", "space_group": "Pbam", "share_of_atoms": 0.318, "formation_energy_eV_per_atom": -1.455, "structure_is_by_analogy": true}, {"formula": "ScSn", "space_group": "I4_1/amd", "share_of_atoms": 0.182, "formation_energy_eV_per_atom": -0.739, "structure_is_by_analogy": true}], "energy_above_that_mixture_meV_per_atom": 19}, "structure": {"cell": {"a": 13.05, "b": 5.854, "c": 8.233, "beta": 108.4}, "sites": [["Sc", "2a", 0, 0, 0], ["Sc", "4i", 0.3379, 0, 0.1683], ["Sc", "4i", 0.3378, 0, 0.6699], ["Sn", "2b", 0, 0.5, 0], ["Te", "2d", 0, 0.5, 0.5], ["Te", "4i", 0.1671, 0, 0.3358], ["Te", "4i", 0.1671, 0, 0.8317]], "relaxed_in": "r²SCAN+rVV10", "before_relaxation": {"source": "a calculated one from the Alexandria database", "space_group": "C2/m", "cell": {"a": 13.106, "b": 5.881, "c": 8.261, "beta": 108.33}, "sites": [["Sc", "2a", 0, 0, 0], ["Sc", "4i", 0.3367, 0, 0.1685], ["Sc", "4i", 0.3373, 0, 0.6691], ["Sn", "2b", 0, 0.5, 0], ["Te", "2d", 0, 0.5, 0.5], ["Te", "4i", 0.1658, 0, 0.3364], ["Te", "4i", 0.1664, 0, 0.8306]]}}, "notes_on_the_results": {"notes": ["Through its 4 Te, Sc1 shares edges with 2 Sc, and corners with 12 Sc (Sc–Te–Sc 89 to 179°). Through its 5 Te, Sc2 shares edges with 6 Sc, and corners with 7 Sc (Sc–Te–Sc 88 to 180°). Through its 5 Te, Sc3 shares edges with 5 Sc, and corners with 9 Sc (Sc–Te–Sc 88 to 180°). That count leaves out Sn.", "The relaxed crystal is itself among the listed phases, one from Alexandria.", "No lower state came from starting with parallel spins."]}, "run_times": {"relaxation_and_ground_state": ["The learned potential PET-MAD, first guess at the structure, which DFT may not use (11 atoms): 12 s on 4 vCPUs (AMD EPYC).", "r²SCAN+rVV10 single point, 5 runs (11 atoms): from 9 s (120 k-points, light settings) to 58 s (288 k-points) on 4 vCPUs, summing to 1.9 min.", "r²SCAN+rVV10 relaxation (11 atoms, 135 k-points, 4 steps): 30 s on 4 vCPUs (Intel Xeon Platinum 8488C).", "r²SCAN+rVV10 single point with band energies (11 atoms, 180 k-points, bands at 238 k-points): 3.6 min on 4 vCPUs (AMD EPYC 7R43).", "r²SCAN+rVV10 single point with density of states (11 atoms, 75 k-points, 600-point k-mesh for the density of states): 26 s on 4 vCPUs (AMD EPYC 9R45).", "r²SCAN+rVV10+SOC single point with density of states (11 atoms, 75 k-points, 600-point k-mesh for the density of states): 4 s on one H100 GPU.", "Together these used 27 vCPU-minutes and 4 s of an H100."]}}